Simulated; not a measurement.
{"material": "amorphous Zn₃₉In₃₁Zr₃₀ oxide", "nominal_atomic_percent": {"In": 12.63, "O": 59.27, "Zn": 15.89, "Zr": 12.22}, "how_its_cells_were_made": "The learned potential PET-MAD-S 1.6 cooled 6 melts of about 98 atoms (starting temperature 3500 to 4200 K) at 77 to 250 K/ps, with its pressure corrected to DFT's, to 45% of their starting temperature, and then to 300 K in a few ps. VASP, in r²SCAN+rVV10 without spin, then relaxed each glass's atoms and volume at 0 K. Springs kept the hot anions from pairing. So fast a quench leaves more disorder than a real glass has, and the composition may really crystallise or unmix.", "cell": "Number 5 of 6. One cell's values scatter about the glass's.", "atoms_in_the_cell": {"In": 12, "O": 57, "Zn": 15, "Zr": 12}, "structure": {"method": "A learned potential's quench, last relaxed in r²SCAN+rVV10 by our DFT code.", "cubic_cell_side_angstrom": 10.654, "positions_angstrom": {"In": [[0.43, 7.89, 7.56], [9.52, 8.16, 4.23], [4.47, 7.05, 2.19], [8.37, 9.97, 6.79], [0.12, 3.15, 4.17], [3.45, 7.5, 5.7], [8.83, 0.6, 3.78], [3.1, 0.98, 10.44], [5.36, 4.28, 6.33], [6.7, 2.89, 3.33], [9.88, 5.88, 1.39], [10.58, 4.84, 9.09]], "O": [[6.49, 4.56, 2.08], [8.44, 2.67, 4.57], [8.24, 7.85, 6.01], [6.43, 2.81, 7.29], [5.01, 2.11, 1.85], [9.14, 1.26, 7.31], [1.31, 1.27, 6.49], [4.27, 2.58, 9.76], [6.93, 2.11, 10.18], [2.06, 8.85, 6.58], [0.44, 4.73, 2.76], [8.67, 9.43, 2.78], [6.03, 9.87, 2.38], [3.57, 8.34, 3.68], [0.57, 7.69, 2.99], [7.18, 10.59, 5.04], [6.64, 7.33, 8.46], [10.43, 1.61, 2.93], [3.72, 4.97, 1.96], [1.8, 0.15, 9.1], [2.11, 2.34, 1.21], [9.07, 7.63, 0.5], [0.02, 4.41, 5.78], [0.83, 8.13, 9.68], [7.8, 1.6, 2.06], [3.22, 10.55, 1.55], [7.23, 5.31, 5.58], [3.91, 8.24, 9.02], [10.65, 6.97, 5.6], [6.17, 4.82, 9.88], [4.37, 0.75, 4.52], [5.11, 8.71, 6.03], [3.66, 5.24, 9.92], [5.8, 7.62, 0.6], [9.95, 1.02, 10.26], [3.37, 3.6, 6.88], [1.06, 3.1, 8.8], [0.99, 5.57, 0.16], [4.14, 0.72, 7.5], [5.13, 3.58, 4.44], [2.28, 2.83, 4.11], [6.14, 7.46, 3.4], [8.6, 6.59, 2.92], [1.68, 6.04, 8.03], [9.92, 10.01, 5.21], [9.95, 9.62, 8.25], [7.55, 9.69, 0.15], [1.87, 10.57, 3.73], [8.85, 4.13, 7.77], [6.75, 10.23, 8.14], [2.67, 5.74, 4.89], [5.05, 0.03, 10.12], [0.5, 9.87, 1.15], [2.82, 7.66, 1.08], [4.76, 6.16, 6.86], [9.61, 6.51, 8.19], [9.2, 4.22, 0.05]], "Zn": [[2.96, 3.71, 8.8], [6.43, 7.34, 6.51], [1.85, 4.78, 6.49], [3.12, 9.79, 7.98], [1.14, 10.32, 5.48], [7.01, 5.73, 3.67], [0.46, 1.19, 1.21], [8.26, 2.72, 6.49], [1.83, 4.27, 1.37], [3.17, 1.77, 6.15], [8.75, 2.34, 0.42], [3.49, 4.34, 3.82], [0.98, 6.14, 4.05], [7.7, 4.02, 9.28], [5.15, 6.07, 8.81]], "Zr": [[5.07, 3.98, 0.61], [9.9, 9.33, 10.34], [3.16, 1.34, 3.01], [0.27, 1.28, 8.24], [2.44, 6.97, 9.89], [5.94, 8.78, 9.52], [1.93, 9.05, 2.37], [5.76, 1.32, 8.47], [7.47, 8.2, 1.78], [5.49, 9.75, 4.38], [6.32, 0.61, 1.0], [9.09, 5.75, 6.42]]}}, "density": {"method": "The volume that VASP's r²SCAN+rVV10 gave after the learned potential's quench.", "known_error": "It was 4% from the measured density (root mean square) in 45 oxide glasses and dense films.", "g_per_cm3": 5.99}, "thermal_conductivity": {"method": "Calculated by the harmonic theory of Allen and Feldman, in r²SCAN+rVV10 without spin, by our plane-wave PAW DFT code. That relaxed the cell's atoms again at its volume, to 0.003 eV/Å, and found its force constants by perturbation theory, at 500 eV and Γ. They were interpolated to 4×4×4 wavevectors, with the long-ranged forces of the Born charges. A mode's diffusivity sums its couplings to the others by the heat flux, and we gave that sum's delta function a Gaussian's standard deviation of 1.1 meV, which is four spacings of the lower half of the modes. The modes have Bose–Einstein statistics, and the structure is frozen at every temperature. Anharmonicity, the long free paths of sound waves, any electrons' heat and a film's interfaces are left out.", "known_error": "It usually reads low, and it failed its check on films. For about 55 bulk oxide glasses at room temperature, it gave a median 0.8 of the measured value, and 0.65 to 1.1 for eight in ten. About a quarter of those were measured as diffusivities, which we multiplied by our own heat capacities. For 19 oxide and nitride films the median was 0.8 too, but that range was 0.5 to 1.6, and it predicted the changes between one laboratory's films no better than assuming none. In–Zn and In–Ga–Zn oxides read 0.45 to 0.75, and no oxide of Hf or Zr could be checked. Other temperatures are nearly unchecked, and the cold values can be much lower still, as Si₃N₄'s was at 100 K.", "at_300_k_w_per_m_k": 0.861, "along_x_y_and_z_at_300_k_w_per_m_k": [0.885, 0.865, 0.834], "by_temperature_w_per_m_k": {"100 K": 0.475, "150 K": 0.629, "200 K": 0.737, "250 K": 0.81, "300 K": 0.861, "400 K": 0.923, "500 K": 0.956, "600 K": 0.976}}, "dielectric_response": {"method": "Perturbation theory in r²SCAN+rVV10 by our DFT code, on a shifted 2×2×2 mesh, with the ions' part from the harmonic modes at Γ. One soft mode can dominate that part in a cell.", "known_error": "These weren't themselves checked against measurements. In 356 oxide cells both constants were a median 2% above those of a method in VASP, whose static constant erred by about 25% against measured oxides. That one was 1.6 to 1.8 times too high for five of nine films with much La or Zr, and only 0.4 to 0.6 of the four highest measured constants, those of Nb₂O₅, SrTa₂O₆, LaLuO₃ and a bismuth borate.", "electronic_dielectric_constant": 4.39, "static_dielectric_constant": 18.9, "mean_born_charges_e": {"In": 3.31, "O": -2.33, "Zn": 2.19, "Zr": 5.02}}, "notes_on_the_results": {"remarks": ["1 of the 6 melts showed Bragg peaks at first, and ended amorphous only when cooled again, faster."]}, "run_times": ["r²SCAN+rVV10 relaxation, perturbation theory with a field and Allen–Feldman sums in our DFT code (96 atoms): 513 s on 16 vCPUs (AMD EPYC)."]}